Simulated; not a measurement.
{"material": "ZrRu on Si(111)", "family": "metallic compounds on silicon and germanium", "design": {"semiconductor": "Si", "face": "(111)", "contact": "ZrRu"}, "name": "ZrRu on Si(111)", "semiconductor": "Si", "semiconductor_face": "(111)", "contact": "ZrRu", "contact_structure": "relaxed from COD 1539013", "contact_space_group": "Pm-3m", "spin": "none, so any magnetic order is left out", "terminating_element": null, "segregated_element": null, "method": "Periodic cells of alternating semiconductor and contact, each with two interfaces and its own orientation of the contact, which takes the strain. The learned potential PET-MAD chose each cell's endings and arrangement. Our DFT code then relaxed all but the semiconductor's middle in r²SCAN (PAW, 480 eV). A barrier joins r²SCAN's Fermi level to the bulk's HSE06 band edges through the electrostatic potential in that middle, with spin–orbit coupling in the valence edge. It and the interface energy are means of the cell's two interfaces. The interface energy is against the bulk semiconductor and the strained contact, whose strain energy is the learned potential's, at the chemical potentials given, which are in the middle of any range that is left free, and against the pure element for any added atoms. That with no reservoir has each cell at the potentials that favour it least, of those that the two crystals allow. A relaxation has settled once its forces are under 0.12 eV/Å and the next step promises under 0.03 eV, or once they are under 0.35 eV/Å and two steps have gained under 0.03 eV.", "check_against_measurements": {"summary": "This method failed its comparison with measurements on such contacts. Against published barriers of 12 compound contacts on Si and Ge, half of them sputtered nitrides and most with one reading, it was 0.30 eV off (root mean square). The difference between two contacts was 0.36 eV off, which is worse than the 0.26 eV of predicting none, and had the right sign in only 7 of 18 pairs that differ by 0.2 eV or more. Three of the nitrides, including the worst miss, had an amorphous layer at the interface, which the calculation lacks, but it fails without them too. SiGe and interface energies are unchecked. So these values are this method's, and aren't known to be a real contact's.", "properties": {}}, "notes": ["every interface is clean and at 0 K; the search lets the outer 3 to 4 Å of each crystal mix, which for a reactive metal can take up most or all of the contact, as that may be only 11 Å thick", "the search is short and can miss the lowest arrangement, and the barriers have no image lowering or band bending", "the k-mesh is shifted to leave out the zone's centre, so states at a band's very edge aren't sampled; a negative barrier means that the Fermi level lies in the band, and its size is rough", "VASP supplied the band edges' small steps from the k-mesh to the true extrema, and the spin–orbit shift"], "caution": "Some of these results are doubtful; see the notes after them.", "electron_barrier_eV": 0.36, "hole_barrier_eV": 0.76, "hse06_band_gap_eV": 1.12, "interface_energy_J_per_m2": 0.41, "interface_energy_with_no_reservoir_J_per_m2": 0.58, "values_are": "means over the cells", "cells_without_a_result": 0, "barrier_standard_error_eV": 0.07, "barrier_standard_error_is": "from the 0.14 eV by which such a contact's cells usually scatter", "chemical_potentials_against_the_elements_eV": {"Si": 0.0, "Zr": -0.73, "Ru": -0.73}, "cells": [{"contact_face": "(111)", "contact_strains_percent": [-3.6, -3.6], "area_angstrom2": 51.3, "formula": "Ru20Si64Zr20", "electron_barrier_eV": 0.36, "hole_barrier_eV": 0.76, "interface_energy_J_per_m2": 0.15, "depth_of_the_deepest_atom_whose_bonding_differs_from_the_bulks_angstrom": 3.9, "k_mesh": [4, 4, 1], "largest_force_eV_per_angstrom": 0.079, "relaxation_settled": true, "thickest_mixed_layer_angstrom": 2.3, "contact_atoms": 40, "contact_atoms_over_3.6_angstrom_from_the_semiconductors": 20, "structure_from_the_learned_potential": {"lattice_angstrom": [[7.693, 0.0, 0.0], [-3.846, 6.662, 0.0], [-1.352, -2.915, 37.333]], "species": ["Zr", "Zr", "Zr", "Ru", "Ru", "Ru", "Zr", "Zr", "Zr", "Ru", "Si", "Si", "Si", "Ru", "Si", "Ru", "Si", "Si", "Si", "Si", "Zr", "Si", "Si", "Si", "Si", "Si", "Si", "Si", "Si", "Si", "Si", "Si", "Si", "Si", "Si", "Si", "Si", "Si", "Si", "Si", "Si", "Si", "Si", "Si", "Si", "Si", "Si", "Si", "Si", "Si", "Si", "Si", "Si", "Si", "Si", "Si", "Si", "Si", "Si", "Si", "Si", "Si", "Si", "Si", "Si", "Si", "Si", "Si", "Si", "Zr", "Si", "Si", "Si", "Si", "Si", "Ru", "Si", "Si", "Si", "Ru", "Zr", "Zr", "Zr", "Ru", "Ru", "Ru", "Zr", "Zr", "Zr", "Ru", "Ru", "Ru", "Zr", "Zr", "Zr", "Ru", "Ru", "Ru", "Zr", "Zr", "Zr", "Ru", "Ru", "Ru"], "cartesian_positions_angstrom": [[-2.308, 4.848, -15.836], [1.487, 2.617, -15.684], [5.338, 0.44, -15.473], [0.254, 4.803, -14.847], [0.253, 0.468, -14.825], [3.981, 2.58, -14.711], [3.218, 4.901, -13.649], [2.574, 0.018, -13.409], [-1.401, 3.13, -13.347], [1.369, 2.609, -12.967], [0.785, 4.976, -12.582], [-0.123, 0.804, -12.473], [3.687, 2.412, -12.256], [5.209, 0.58, -11.681], [-2.722, 4.957, -11.404], [2.536, 4.127, -10.918], [0.237, 3.288, -10.851], [5.642, 2.702, -10.525], [-0.262, 5.723, -10.556], [3.228, 6.384, -10.365], [1.924, 1.139, -10.308], [2.038, 3.527, -8.519], [-0.059, 6.59, -8.249], [5.752, 3.275, -8.227], [0.015, 0.062, -8.129], [1.959, 1.262, -7.5], [0.025, 4.368, -7.48], [3.901, 4.471, -7.431], [5.706, 1.083, -7.437], [1.923, 1.11, -5.104], [0.0, 4.442, -5.104], [5.77, 1.11, -5.104], [3.846, 4.442, -5.104], [3.846, 2.221, -4.318], [1.923, 5.552, -4.318], [0.0, 2.221, -4.318], [-1.923, 5.552, -4.318], [3.846, 2.221, -1.963], [1.923, 5.552, -1.963], [0.0, 2.221, -1.963], [-1.923, 5.552, -1.963], [-1.923, 3.331, -1.178], [-3.846, 6.662, -1.178], [1.923, 3.331, -1.178], [0.0, 6.662, -1.178], [-1.923, 3.331, 1.178], [-3.846, 6.662, 1.178], [1.923, 3.331, 1.178], [0.0, 6.662, 1.178], [0.0, 4.442, 1.963], [1.923, 1.11, 1.963], [3.846, 4.442, 1.963], [5.77, 1.11, 1.963], [0.0, 4.442, 4.318], [1.923, 1.11, 4.318], [3.846, 4.442, 4.318], [5.77, 1.11, 4.318], [1.923, 5.552, 5.104], [3.846, 2.221, 5.104], [-1.923, 5.552, 5.104], [0.0, 2.221, 5.104], [3.821, 2.241, 7.435], [1.91, 5.5, 7.442], [-1.988, 5.558, 7.475], [-0.02, 2.189, 7.494], [3.842, 0.016, 8.162], [1.904, 3.296, 8.257], [-1.945, 3.319, 8.248], [3.76, 6.643, 8.383], [-1.971, 6.012, 10.355], [4.489, 0.014, 10.448], [2.333, 3.454, 10.56], [5.764, 3.112, 10.59], [2.916, 5.767, 10.731], [0.083, 4.172, 11.365], [3.905, 1.92, 11.738], [1.638, 1.511, 12.379], [4.735, 4.194, 12.404], [5.458, 0.265, 12.641], [3.948, 6.411, 12.859], [2.151, 4.118, 13.406], [-0.945, 2.44, 13.42], [-0.847, 6.002, 13.451], [1.408, 1.846, 14.745], [5.225, 4.229, 14.754], [1.501, 6.355, 14.88], [3.993, 1.941, 15.446], [-3.697, 6.373, 15.676], [0.144, 4.144, 15.816], [6.549, 1.952, 16.668], [2.701, 4.12, 16.672], [-1.114, 6.366, 16.668], [1.427, 6.423, 17.679], [1.487, 1.897, 17.653], [5.23, 4.123, 17.66], [0.149, 4.15, 18.676], [3.995, 6.367, 18.652], [3.997, 1.93, 18.639], [6.617, 1.963, 19.644], [2.668, 4.17, 19.648], [-1.137, 6.318, 19.665], [1.403, 6.374, 20.635], [1.452, 1.94, 20.646], [5.29, 4.134, 20.643]]}, "structure_relaxed_in_r2scan": {"lattice_angstrom": [[7.693, 0.0, 0.0], [-3.846, 6.662, 0.0], [-1.357, -2.949, 37.268]], "species": ["Zr", "Zr", "Zr", "Ru", "Ru", "Ru", "Zr", "Zr", "Zr", "Ru", "Si", "Si", "Si", "Ru", "Si", "Ru", "Si", "Si", "Si", "Si", "Zr", "Si", "Si", "Si", "Si", "Si", "Si", "Si", "Si", "Si", "Si", "Si", "Si", "Si", "Si", "Si", "Si", "Si", "Si", "Si", "Si", "Si", "Si", "Si", "Si", "Si", "Si", "Si", "Si", "Si", "Si", "Si", "Si", "Si", "Si", "Si", "Si", "Si", "Si", "Si", "Si", "Si", "Si", "Si", "Si", "Si", "Si", "Si", "Si", "Zr", "Si", "Si", "Si", "Si", "Si", "Ru", "Si", "Si", "Si", "Ru", "Zr", "Zr", "Zr", "Ru", "Ru", "Ru", "Zr", "Zr", "Zr", "Ru", "Ru", "Ru", "Zr", "Zr", "Zr", "Ru", "Ru", "Ru", "Zr", "Zr", "Zr", "Ru", "Ru", "Ru"], "cartesian_positions_angstrom": [[-2.263, 4.913, -15.797], [1.556, 2.678, -15.699], [5.4, 0.503, -15.474], [0.321, 4.883, -14.864], [0.274, 0.538, -14.816], [4.029, 2.632, -14.681], [3.244, 4.965, -13.646], [2.612, -0.015, -13.326], [-1.361, 3.184, -13.302], [1.353, 2.654, -12.968], [0.822, 4.995, -12.562], [-0.078, 0.853, -12.446], [3.64, 2.424, -12.236], [5.255, 0.689, -11.799], [-2.719, 4.984, -11.388], [2.54, 4.107, -10.909], [0.297, 3.264, -10.776], [5.701, 2.747, -10.547], [-0.24, 5.752, -10.605], [3.18, 6.373, -10.395], [1.895, 1.076, -10.282], [2.037, 3.514, -8.55], [-0.074, 6.592, -8.249], [5.749, 3.286, -8.239], [-0.023, 0.056, -8.153], [1.928, 1.258, -7.49], [0.034, 4.37, -7.484], [3.877, 4.465, -7.436], [5.687, 1.093, -7.431], [1.923, 1.11, -5.104], [0.0, 4.442, -5.104], [5.77, 1.11, -5.104], [3.846, 4.442, -5.104], [3.846, 2.221, -4.318], [1.923, 5.552, -4.318], [0.0, 2.221, -4.318], [-1.923, 5.552, -4.318], [3.846, 2.221, -1.963], [1.923, 5.552, -1.963], [0.0, 2.221, -1.963], [-1.923, 5.552, -1.963], [-1.923, 3.331, -1.178], [-3.846, 6.662, -1.178], [1.923, 3.331, -1.178], [0.0, 6.662, -1.178], [-1.923, 3.331, 1.178], [-3.846, 6.662, 1.178], [1.923, 3.331, 1.178], [0.0, 6.662, 1.178], [0.0, 4.442, 1.963], [1.923, 1.11, 1.963], [3.846, 4.442, 1.963], [5.77, 1.11, 1.963], [0.0, 4.442, 4.318], [1.923, 1.11, 4.318], [3.846, 4.442, 4.318], [5.77, 1.11, 4.318], [1.923, 5.552, 5.104], [3.846, 2.221, 5.104], [-1.923, 5.552, 5.104], [0.0, 2.221, 5.104], [3.804, 2.247, 7.433], [1.9, 5.541, 7.454], [-2.017, 5.588, 7.467], [-0.032, 2.206, 7.486], [3.821, 0.031, 8.192], [1.889, 3.323, 8.271], [-1.971, 3.322, 8.264], [3.757, 6.684, 8.392], [-1.977, 5.861, 10.346], [4.43, -0.027, 10.525], [2.361, 3.448, 10.576], [5.722, 3.069, 10.591], [2.932, 5.784, 10.722], [0.039, 4.149, 11.336], [3.938, 1.984, 11.849], [1.625, 1.489, 12.338], [4.751, 4.223, 12.437], [5.493, 0.256, 12.642], [3.952, 6.422, 12.866], [2.082, 4.165, 13.268], [-0.901, 2.454, 13.399], [-0.774, 5.976, 13.33], [1.492, 1.878, 14.708], [5.25, 4.232, 14.765], [1.554, 6.447, 14.921], [4.039, 1.991, 15.418], [-3.62, 6.42, 15.672], [0.196, 4.205, 15.738], [6.622, 1.995, 16.668], [2.77, 4.168, 16.684], [-1.065, 6.423, 16.692], [1.479, 6.456, 17.639], [1.528, 1.96, 17.612], [5.307, 4.168, 17.636], [0.207, 4.19, 18.652], [4.055, 6.413, 18.624], [4.057, 1.976, 18.611], [6.66, 1.992, 19.594], [2.731, 4.207, 19.594], [-1.072, 6.381, 19.61], [1.465, 6.407, 20.58], [1.505, 1.977, 20.581], [5.351, 4.18, 20.573]]}}, {"contact_face": "(100)", "contact_strains_percent": [2.2, -1.7], "area_angstrom2": 64.1, "formula": "Ru29Si75Zr27", "electron_barrier_eV": 0.21, "hole_barrier_eV": 0.91, "interface_energy_J_per_m2": 0.58, "rough_electron_barriers_at_the_semiconductors_upper_and_lower_faces_from_the_field_in_its_middle_eV": [0.46, -0.04], "k_mesh": [4, 4, 1], "largest_force_eV_per_angstrom": 0.079, "relaxation_settled": true, "thickest_mixed_layer_angstrom": 1.8, "contact_atoms": 56, "contact_atoms_over_3.6_angstrom_from_the_semiconductors": 32, "structure_from_the_learned_potential": {"lattice_angstrom": [[0.0, 6.662, 0.0], [-9.616, -3.331, 0.0], [0.867, 1.229, 37.958]], "species": ["Ru", "Ru", "Ru", "Ru", "Ru", "Ru", "Zr", "Zr", "Zr", "Zr", "Zr", "Zr", "Ru", "Ru", "Ru", "Ru", "Ru", "Ru", "Si", "Si", "Si", "Si", "Si", "Zr", "Zr", "Si", "Si", "Si", "Si", "Si", "Si", "Si", "Si", "Si", "Si", "Si", "Si", "Si", "Si", "Si", "Si", "Si", "Si", "Si", "Si", "Si", "Si", "Si", "Si", "Si", "Si", "Si", "Si", "Si", "Si", "Si", "Si", "Si", "Si", "Si", "Si", "Si", "Si", "Si", "Si", "Si", "Si", "Si", "Si", "Si", "Si", "Si", "Si", "Si", "Si", "Si", "Si", "Si", "Si", "Si", "Si", "Si", "Si", "Si", "Si", "Si", "Si", "Zr", "Si", "Si", "Si", "Si", "Si", "Ru", "Ru", "Ru", "Si", "Si", "Si", "Ru", "Ru", "Zr", "Zr", "Zr", "Zr", "Zr", "Zr", "Ru", "Ru", "Ru", "Ru", "Ru", "Ru", "Zr", "Zr", "Zr", "Zr", "Zr", "Zr", "Ru", "Ru", "Ru", "Ru", "Ru", "Ru", "Zr", "Zr", "Zr", "Zr", "Zr", "Zr"], "cartesian_positions_angstrom": [[-0.951, 5.166, -15.271], [-0.948, 1.834, -15.272], [-7.35, -1.492, -15.235], [-4.164, 5.17, -15.234], [-4.163, 1.81, -15.227], [-7.352, 1.812, -15.231], [-2.541, 3.502, -13.731], [-8.977, 3.501, -13.72], [-5.758, 3.479, -13.66], [-8.928, 0.174, -13.629], [-2.589, 0.173, -13.636], [-5.757, 0.15, -13.483], [-0.973, 5.201, -12.061], [-0.939, 1.869, -12.061], [-4.104, 5.0, -11.967], [-7.419, -1.662, -11.968], [-4.089, 1.947, -11.941], [-7.432, 1.945, -11.938], [-2.521, 3.497, -10.83], [-8.998, 3.498, -10.826], [-5.756, 3.484, -10.775], [-4.645, 0.116, -10.442], [-6.884, 0.107, -10.436], [-2.074, 0.301, -10.245], [-9.452, 0.303, -10.244], [-1.999, 3.369, -8.353], [-9.53, 3.368, -8.352], [-5.765, 3.397, -8.364], [-3.896, 0.027, -8.14], [-7.633, 0.027, -8.137], [-0.021, 4.489, -7.49], [-1.895, 1.158, -7.49], [-3.878, 4.462, -7.449], [-7.651, -2.201, -7.448], [-5.764, 1.237, -7.42], [-7.693, -2.221, -5.104], [-3.846, 4.442, -5.104], [-5.77, 1.11, -5.104], [0.0, 4.442, -5.104], [-1.923, 1.11, -5.104], [-5.77, -1.11, -4.318], [-1.923, 5.552, -4.318], [-3.846, 2.221, -4.318], [-7.693, 2.221, -4.318], [0.0, 2.221, -4.318], [-5.77, -1.11, -1.963], [-1.923, 5.552, -1.963], [-3.846, 2.221, -1.963], [-7.693, 2.221, -1.963], [0.0, 2.221, -1.963], [-3.846, 0.0, -1.178], [0.0, 6.662, -1.178], [-1.923, 3.331, -1.178], [-5.77, 3.331, -1.178], [-7.693, 0.0, -1.178], [-3.846, 0.0, 1.178], [0.0, 6.662, 1.178], [-1.923, 3.331, 1.178], [-5.77, 3.331, 1.178], [-7.693, 0.0, 1.178], [-1.923, 1.11, 1.963], [-7.693, -2.221, 1.963], [0.0, 4.442, 1.963], [-3.846, 4.442, 1.963], [-5.77, 1.11, 1.963], [-1.923, 1.11, 4.318], [-7.693, -2.221, 4.318], [0.0, 4.442, 4.318], [-3.846, 4.442, 4.318], [-5.77, 1.11, 4.318], [0.0, 2.221, 5.104], [-5.77, -1.11, 5.104], [-7.693, 2.221, 5.104], [-1.923, 5.552, 5.104], [-3.846, 2.221, 5.104], [-3.79, 2.286, 7.428], [-5.721, -1.082, 7.45], [-1.917, 5.543, 7.454], [-9.578, -1.119, 7.478], [-7.698, 2.174, 7.505], [-5.756, 3.336, 8.144], [-3.805, 0.094, 8.174], [-1.861, 3.348, 8.296], [-0.047, -0.011, 8.318], [-7.638, -0.115, 8.348], [-6.053, 3.557, 10.438], [-3.83, 0.574, 10.457], [-8.159, 1.496, 10.52], [-0.687, 0.136, 10.634], [-1.867, 3.446, 10.69], [-7.512, -1.202, 10.778], [-5.749, 1.323, 11.537], [-4.922, -1.396, 11.8], [-3.966, 2.964, 11.736], [-2.578, 5.617, 11.747], [-0.016, 2.241, 11.903], [-2.297, 1.384, 12.196], [-0.47, 4.647, 12.353], [-8.773, 3.387, 12.438], [-6.723, -0.338, 12.899], [-6.547, 3.148, 12.952], [-1.771, 3.174, 14.2], [-4.689, 1.398, 14.293], [-1.514, -0.187, 14.218], [-8.256, 1.448, 14.454], [-4.755, 4.713, 14.493], [-8.23, -1.86, 14.638], [-6.486, -0.259, 16.078], [-6.468, 3.068, 16.085], [-3.308, -0.295, 16.19], [-3.345, 3.023, 16.217], [-0.068, 3.073, 16.261], [-9.611, 3.055, 16.313], [-4.887, 4.72, 17.767], [-8.078, -1.93, 17.831], [-1.692, 1.379, 17.691], [-4.894, 1.385, 17.718], [-8.064, 1.398, 17.778], [-1.68, 4.71, 17.683], [-3.28, 3.048, 19.437], [-6.483, 3.055, 19.424], [-0.088, 6.387, 19.452], [-3.279, -0.278, 19.43], [-6.483, -0.271, 19.426], [-0.088, 3.058, 19.443], [-4.879, 4.721, 21.042], [-8.095, -1.936, 21.037], [-1.689, 1.391, 21.028], [-4.882, 1.389, 21.083], [-8.085, 1.394, 21.052], [-1.677, 4.723, 20.996]]}, "structure_relaxed_in_r2scan": {"lattice_angstrom": [[0.0, 6.662, 0.0], [-9.616, -3.331, 0.0], [0.864, 1.244, 37.897]], "species": ["Ru", "Ru", "Ru", "Ru", "Ru", "Ru", "Zr", "Zr", "Zr", "Zr", "Zr", "Zr", "Ru", "Ru", "Ru", "Ru", "Ru", "Ru", "Si", "Si", "Si", "Si", "Si", "Zr", "Zr", "Si", "Si", "Si", "Si", "Si", "Si", "Si", "Si", "Si", "Si", "Si", "Si", "Si", "Si", "Si", "Si", "Si", "Si", "Si", "Si", "Si", "Si", "Si", "Si", "Si", "Si", "Si", "Si", "Si", "Si", "Si", "Si", "Si", "Si", "Si", "Si", "Si", "Si", "Si", "Si", "Si", "Si", "Si", "Si", "Si", "Si", "Si", "Si", "Si", "Si", "Si", "Si", "Si", "Si", "Si", "Si", "Si", "Si", "Si", "Si", "Si", "Si", "Zr", "Si", "Si", "Si", "Si", "Si", "Ru", "Ru", "Ru", "Si", "Si", "Si", "Ru", "Ru", "Zr", "Zr", "Zr", "Zr", "Zr", "Zr", "Ru", "Ru", "Ru", "Ru", "Ru", "Ru", "Zr", "Zr", "Zr", "Zr", "Zr", "Zr", "Ru", "Ru", "Ru", "Ru", "Ru", "Ru", "Zr", "Zr", "Zr", "Zr", "Zr", "Zr"], "cartesian_positions_angstrom": [[-0.955, 5.157, -15.276], [-0.95, 1.824, -15.276], [-7.352, -1.495, -15.247], [-4.165, 5.165, -15.25], [-4.166, 1.805, -15.242], [-7.352, 1.808, -15.246], [-2.548, 3.492, -13.728], [-8.972, 3.492, -13.715], [-5.758, 3.475, -13.653], [-8.939, 0.167, -13.631], [-2.58, 0.168, -13.654], [-5.765, 0.144, -13.544], [-0.98, 5.201, -12.039], [-0.941, 1.866, -12.043], [-4.091, 4.984, -11.964], [-7.434, -1.693, -11.965], [-4.088, 1.979, -11.932], [-7.44, 1.987, -11.932], [-2.558, 3.502, -10.795], [-8.976, 3.498, -10.792], [-5.76, 3.494, -10.78], [-4.651, 0.118, -10.477], [-6.892, 0.112, -10.492], [-2.081, 0.31, -10.243], [-9.456, 0.313, -10.24], [-2.012, 3.376, -8.374], [-9.532, 3.373, -8.371], [-5.77, 3.406, -8.398], [-3.915, 0.044, -8.153], [-7.626, 0.042, -8.159], [-0.02, 4.49, -7.479], [-1.904, 1.16, -7.479], [-3.886, 4.467, -7.454], [-7.654, -2.195, -7.456], [-5.771, 1.243, -7.419], [-7.693, -2.221, -5.104], [-3.846, 4.442, -5.104], [-5.77, 1.11, -5.104], [0.0, 4.442, -5.104], [-1.923, 1.11, -5.104], [-5.77, -1.11, -4.318], [-1.923, 5.552, -4.318], [-3.846, 2.221, -4.318], [-7.693, 2.221, -4.318], [0.0, 2.221, -4.318], [-5.77, -1.11, -1.963], [-1.923, 5.552, -1.963], [-3.846, 2.221, -1.963], [-7.693, 2.221, -1.963], [0.0, 2.221, -1.963], [-3.846, 0.0, -1.178], [0.0, 6.662, -1.178], [-1.923, 3.331, -1.178], [-5.77, 3.331, -1.178], [-7.693, 0.0, -1.178], [-3.846, 0.0, 1.178], [0.0, 6.662, 1.178], [-1.923, 3.331, 1.178], [-5.77, 3.331, 1.178], [-7.693, 0.0, 1.178], [-1.923, 1.11, 1.963], [-7.693, -2.221, 1.963], [0.0, 4.442, 1.963], [-3.846, 4.442, 1.963], [-5.77, 1.11, 1.963], [-1.923, 1.11, 4.318], [-7.693, -2.221, 4.318], [0.0, 4.442, 4.318], [-3.846, 4.442, 4.318], [-5.77, 1.11, 4.318], [0.0, 2.221, 5.104], [-5.77, -1.11, 5.104], [-7.693, 2.221, 5.104], [-1.923, 5.552, 5.104], [-3.846, 2.221, 5.104], [-3.791, 2.263, 7.437], [-5.714, -1.124, 7.455], [-1.894, 5.529, 7.453], [-9.567, -1.124, 7.485], [-7.683, 2.144, 7.5], [-5.762, 3.294, 8.206], [-3.793, 0.059, 8.164], [-1.859, 3.332, 8.307], [-0.023, -0.024, 8.32], [-7.606, -0.126, 8.351], [-6.088, 3.579, 10.51], [-3.808, 0.555, 10.437], [-8.18, 1.496, 10.558], [-0.685, 0.175, 10.624], [-1.878, 3.457, 10.686], [-7.51, -1.152, 10.781], [-5.72, 1.291, 11.486], [-4.878, -1.301, 11.77], [-3.997, 2.994, 11.73], [-2.538, 5.6, 11.748], [-0.007, 2.263, 11.883], [-2.308, 1.401, 12.182], [-0.472, 4.619, 12.376], [-8.768, 3.38, 12.395], [-6.701, -0.323, 12.908], [-6.564, 3.11, 12.958], [-1.789, 3.165, 14.187], [-4.668, 1.415, 14.256], [-1.562, -0.207, 14.195], [-8.265, 1.434, 14.436], [-4.744, 4.725, 14.417], [-8.234, -1.853, 14.594], [-6.498, -0.253, 16.077], [-6.472, 3.07, 16.077], [-3.351, -0.279, 16.191], [-3.386, 3.07, 16.217], [-0.043, 3.097, 16.255], [-9.586, 3.09, 16.3], [-4.902, 4.732, 17.713], [-8.073, -1.917, 17.775], [-1.7, 1.405, 17.633], [-4.914, 1.396, 17.669], [-8.069, 1.405, 17.737], [-1.689, 4.739, 17.632], [-3.291, 3.062, 19.398], [-6.489, 3.064, 19.399], [-0.095, 6.402, 19.408], [-3.292, -0.257, 19.393], [-6.488, -0.26, 19.401], [-0.091, 3.075, 19.406], [-4.888, 4.734, 20.985], [-8.104, -1.928, 20.984], [-1.694, 1.403, 20.958], [-4.886, 1.401, 21.004], [-8.1, 1.404, 20.998], [-1.69, 4.734, 20.933]]}}, {"contact_face": "(110)", "contact_strains_percent": [2.2, -2.6], "area_angstrom2": 89.7, "formula": "Ru34Si114Zr36", "electron_barrier_eV": 0.43, "hole_barrier_eV": 0.69, "interface_energy_J_per_m2": 0.51, "k_mesh": [4, 2, 1], "largest_force_eV_per_angstrom": 0.09, "relaxation_settled": true, "thickest_mixed_layer_angstrom": 0.5, "contact_atoms": 70, "contact_atoms_over_3.6_angstrom_from_the_semiconductors": 40, "structure_from_the_learned_potential": {"lattice_angstrom": [[0.0, 6.662, 0.0], [-13.463, -3.331, 0.0], [-2.602, 2.511, 39.048]], "species": ["Zr", "Zr", "Zr", "Ru", "Ru", "Zr", "Ru", "Zr", "Zr", "Ru", "Ru", "Ru", "Si", "Ru", "Ru", "Ru", "Ru", "Ru", "Zr", "Zr", "Zr", "Zr", "Zr", "Zr", "Si", "Si", "Si", "Si", "Si", "Si", "Si", "Si", "Si", "Si", "Si", "Si", "Si", "Si", "Si", "Si", "Si", "Si", "Si", "Si", "Si", "Si", "Si", "Si", "Si", "Si", "Si", "Si", "Si", "Si", "Si", "Si", "Si", "Si", "Si", "Si", "Si", "Si", "Si", "Si", "Si", "Si", "Si", "Si", "Si", "Si", "Si", "Si", "Si", "Si", "Si", "Si", "Si", "Si", "Si", "Si", "Si", "Si", "Si", "Si", "Si", "Si", "Si", "Si", "Si", "Si", "Si", "Si", "Si", "Si", "Si", "Si", "Si", "Si", "Si", "Si", "Si", "Si", "Si", "Si", "Si", "Si", "Si", "Si", "Si", "Si", "Si", "Si", "Si", "Si", "Si", "Si", "Si", "Si", "Si", "Si", "Si", "Si", "Si", "Si", "Si", "Si", "Si", "Si", "Si", "Si", "Si", "Si", "Si", "Si", "Si", "Si", "Zr", "Zr", "Zr", "Zr", "Zr", "Zr", "Ru", "Ru", "Ru", "Ru", "Ru", "Si", "Ru", "Ru", "Ru", "Ru", "Zr", "Zr", "Zr", "Zr", "Ru", "Ru", "Zr", "Zr", "Zr", "Zr", "Zr", "Zr", "Zr", "Zr", "Ru", "Ru", "Ru", "Ru", "Ru", "Ru", "Zr", "Zr", "Zr", "Zr", "Zr", "Zr", "Ru", "Ru", "Ru", "Ru", "Ru", "Ru"], "cartesian_positions_angstrom": [[-11.832, 3.696, -16.094], [-11.842, 0.46, -16.093], [-2.834, 0.437, -15.974], [-9.607, 2.08, -16.026], [-0.607, 5.418, -16.025], [-2.85, 3.768, -15.971], [-5.114, 2.096, -15.981], [-7.367, 0.405, -15.942], [-7.378, 3.779, -15.931], [-5.113, -1.232, -15.938], [-0.535, 2.087, -15.923], [-9.668, -1.244, -15.897], [-11.831, -1.26, -13.984], [-11.849, 2.083, -13.915], [-7.376, 2.08, -13.857], [-2.841, 2.108, -13.825], [-2.824, 5.433, -13.828], [-7.375, -1.216, -13.684], [-5.056, 0.426, -13.542], [-9.652, 0.457, -13.535], [-5.12, 3.728, -13.526], [-0.618, 3.757, -13.521], [-0.577, 0.385, -13.504], [-9.627, 3.693, -13.486], [-11.573, 2.177, -11.556], [-3.702, 2.143, -11.512], [-7.645, 2.182, -11.513], [-2.043, 5.463, -11.508], [-5.931, -1.2, -11.419], [-13.373, -1.171, -11.334], [-9.504, -1.194, -11.316], [-3.931, -0.072, -10.652], [-0.04, 6.57, -10.618], [-5.708, 3.24, -10.616], [-11.454, -0.017, -10.61], [-9.61, 3.231, -10.591], [-1.859, 3.274, -10.572], [-7.695, 0.022, -10.529], [-3.879, 0.008, -8.277], [-0.022, 6.668, -8.261], [-5.735, 3.338, -8.259], [-11.512, 0.016, -8.256], [-9.618, 3.332, -8.243], [-1.901, 3.344, -8.226], [-7.687, 0.018, -8.194], [-11.548, -2.208, -7.478], [-1.946, 1.114, -7.475], [-7.678, 4.443, -7.472], [-3.83, 4.46, -7.464], [-13.442, 1.117, -7.462], [-5.765, 1.128, -7.451], [-9.611, 1.118, -7.444], [-7.693, 4.442, -5.104], [-3.846, 4.442, -5.104], [-5.77, 1.11, -5.104], [0.0, 4.442, -5.104], [-1.923, 1.11, -5.104], [-9.616, 1.11, -5.104], [-11.539, -2.221, -5.104], [-5.77, -1.11, -4.318], [-1.923, 5.552, -4.318], [-3.846, 2.221, -4.318], [-11.539, 2.221, -4.318], [0.0, 2.221, -4.318], [-7.693, 2.221, -4.318], [-9.616, -1.11, -4.318], [-5.77, -1.11, -1.963], [-1.923, 5.552, -1.963], [-3.846, 2.221, -1.963], [-11.539, 2.221, -1.963], [0.0, 2.221, -1.963], [-7.693, 2.221, -1.963], [-9.616, -1.11, -1.963], [-3.846, 0.0, -1.178], [0.0, 6.662, -1.178], [-1.923, 3.331, -1.178], [-9.616, 3.331, -1.178], [-11.539, 0.0, -1.178], [-5.77, 3.331, -1.178], [-7.693, 0.0, -1.178], [-3.846, 0.0, 1.178], [0.0, 6.662, 1.178], [-1.923, 3.331, 1.178], [-9.616, 3.331, 1.178], [-11.539, 0.0, 1.178], [-5.77, 3.331, 1.178], [-7.693, 0.0, 1.178], [-1.923, 1.11, 1.963], [-11.539, -2.221, 1.963], [0.0, 4.442, 1.963], [-7.693, 4.442, 1.963], [-9.616, 1.11, 1.963], [-3.846, 4.442, 1.963], [-5.77, 1.11, 1.963], [-1.923, 1.11, 4.318], [-11.539, -2.221, 4.318], [0.0, 4.442, 4.318], [-7.693, 4.442, 4.318], [-9.616, 1.11, 4.318], [-3.846, 4.442, 4.318], [-5.77, 1.11, 4.318], [0.0, 2.221, 5.104], [-9.616, -1.11, 5.104], [-11.539, 2.221, 5.104], [-5.77, -1.11, 5.104], [-7.693, 2.221, 5.104], [-1.923, 5.552, 5.104], [-3.846, 2.221, 5.104], [-5.778, -1.117, 7.446], [-9.623, -1.118, 7.448], [-1.935, 5.532, 7.462], [-13.462, -1.127, 7.463], [-7.698, 2.209, 7.477], [-3.833, 2.216, 7.479], [-11.569, 2.218, 7.48], [-7.701, -0.024, 8.226], [-3.859, -0.017, 8.219], [-11.539, -0.015, 8.223], [-5.765, 3.332, 8.249], [-9.634, 3.33, 8.249], [-1.894, 3.322, 8.279], [-0.046, 6.657, 8.279], [-7.703, -0.005, 10.564], [-3.906, 0.022, 10.563], [-11.505, 0.023, 10.571], [-5.761, 3.425, 10.602], [-9.652, 3.424, 10.602], [-1.864, 3.417, 10.65], [-0.09, 0.088, 10.651], [-5.808, 1.174, 11.284], [-9.599, 1.173, 11.286], [-2.109, 1.2, 11.491], [-13.311, 1.199, 11.491], [-3.783, 4.506, 11.525], [-11.632, -2.157, 11.528], [-7.706, 4.487, 11.56], [-5.545, 2.979, 13.48], [-9.875, 2.978, 13.48], [-5.468, -0.413, 13.537], [-9.955, -0.414, 13.536], [-1.014, 2.932, 13.557], [-0.946, 6.263, 13.558], [-3.233, 1.243, 13.786], [-12.19, 1.242, 13.785], [-3.254, 4.583, 13.86], [-12.169, -2.08, 13.861], [-7.712, 4.659, 13.926], [-7.71, 1.229, 14.017], [-5.551, 1.268, 15.924], [-9.874, 1.267, 15.921], [-0.983, 4.583, 15.987], [-0.977, 1.253, 15.988], [-12.157, 2.908, 15.962], [-3.261, 2.909, 15.965], [-3.236, -0.402, 15.98], [-12.183, -0.402, 15.978], [-5.48, 4.605, 16.045], [-9.941, -2.057, 16.045], [-7.71, 2.992, 16.09], [-7.71, -0.441, 16.13], [-5.454, -0.396, 18.383], [-9.969, -0.398, 18.379], [-0.979, 2.929, 18.319], [-5.46, 2.934, 18.374], [-9.962, 2.934, 18.372], [-0.971, 6.256, 18.318], [-3.22, 4.593, 18.357], [-7.706, 4.598, 18.42], [-12.195, -2.069, 18.355], [-3.243, 1.263, 18.336], [-7.719, 1.271, 18.384], [-12.179, 1.262, 18.338], [-7.721, -0.395, 20.746], [-12.181, -0.401, 20.688], [-3.227, 2.933, 20.681], [-7.716, 2.939, 20.742], [-12.181, 2.933, 20.688], [-3.228, -0.4, 20.684], [-5.447, 4.601, 20.724], [-9.959, -2.063, 20.71], [-0.983, 1.263, 20.648], [-5.474, 1.271, 20.712], [-9.968, 1.268, 20.735], [-0.966, 4.593, 20.679]]}, "structure_relaxed_in_r2scan": {"lattice_angstrom": [[0.0, 6.662, 0.0], [-13.463, -3.331, 0.0], [-2.695, 2.573, 38.998]], "species": ["Zr", "Zr", "Zr", "Ru", "Ru", "Zr", "Ru", "Zr", "Zr", "Ru", "Ru", "Ru", "Si", "Ru", "Ru", "Ru", "Ru", "Ru", "Zr", "Zr", "Zr", "Zr", "Zr", "Zr", "Si", "Si", "Si", "Si", "Si", "Si", "Si", "Si", "Si", "Si", "Si", "Si", "Si", "Si", "Si", "Si", "Si", "Si", "Si", "Si", "Si", "Si", "Si", "Si", "Si", "Si", "Si", "Si", "Si", "Si", "Si", "Si", "Si", "Si", "Si", "Si", "Si", "Si", "Si", "Si", "Si", "Si", "Si", "Si", "Si", "Si", "Si", "Si", "Si", "Si", "Si", "Si", "Si", "Si", "Si", "Si", "Si", "Si", "Si", "Si", "Si", "Si", "Si", "Si", "Si", "Si", "Si", "Si", "Si", "Si", "Si", "Si", "Si", "Si", "Si", "Si", "Si", "Si", "Si", "Si", "Si", "Si", "Si", "Si", "Si", "Si", "Si", "Si", "Si", "Si", "Si", "Si", "Si", "Si", "Si", "Si", "Si", "Si", "Si", "Si", "Si", "Si", "Si", "Si", "Si", "Si", "Si", "Si", "Si", "Si", "Si", "Si", "Zr", "Zr", "Zr", "Zr", "Zr", "Zr", "Ru", "Ru", "Ru", "Ru", "Ru", "Si", "Ru", "Ru", "Ru", "Ru", "Zr", "Zr", "Zr", "Zr", "Ru", "Ru", "Zr", "Zr", "Zr", "Zr", "Zr", "Zr", "Zr", "Zr", "Ru", "Ru", "Ru", "Ru", "Ru", "Ru", "Zr", "Zr", "Zr", "Zr", "Zr", "Zr", "Ru", "Ru", "Ru", "Ru", "Ru", "Ru"], "cartesian_positions_angstrom": [[-11.744, 3.654, -16.038], [-11.749, 0.396, -16.142], [-2.736, 0.386, -15.984], [-9.497, 2.032, -16.048], [-0.525, 5.357, -16.045], [-2.78, 3.707, -15.998], [-5.022, 2.052, -16.024], [-7.243, 0.364, -16.001], [-7.289, 3.726, -15.957], [-5.007, -1.279, -16.007], [-0.466, 2.038, -15.944], [-9.559, -1.29, -15.939], [-11.722, -1.172, -13.936], [-11.749, 1.902, -13.932], [-7.246, 2.051, -13.891], [-2.761, 2.067, -13.851], [-2.776, 5.41, -13.88], [-7.242, -1.249, -13.805], [-4.955, 0.388, -13.593], [-9.438, 0.403, -13.616], [-5.051, 3.703, -13.574], [-0.615, 3.712, -13.582], [-0.437, 0.332, -13.51], [-9.579, 3.667, -13.482], [-11.61, 2.167, -11.565], [-3.728, 2.146, -11.522], [-7.667, 2.176, -11.542], [-2.101, 5.495, -11.54], [-6.008, -1.186, -11.478], [-13.457, -1.153, -11.34], [-9.656, -1.148, -11.311], [-3.988, -0.069, -10.648], [-0.078, 6.579, -10.625], [-5.755, 3.252, -10.635], [-11.564, -0.001, -10.563], [-9.651, 3.253, -10.61], [-1.914, 3.309, -10.57], [-7.784, 0.012, -10.533], [-3.91, 0.02, -8.273], [-0.044, 6.673, -8.258], [-5.754, 3.351, -8.265], [-11.557, 0.017, -8.222], [-9.632, 3.339, -8.247], [-1.929, 3.361, -8.22], [-7.718, 0.03, -8.195], [-11.565, -2.215, -7.478], [-1.968, 1.122, -7.479], [-7.694, 4.45, -7.476], [-3.855, 4.468, -7.459], [-13.474, 1.126, -7.45], [-5.793, 1.138, -7.449], [-9.64, 1.122, -7.442], [-7.693, 4.442, -5.104], [-3.846, 4.442, -5.104], [-5.77, 1.11, -5.104], [0.0, 4.442, -5.104], [-1.923, 1.11, -5.104], [-9.616, 1.11, -5.104], [-11.539, -2.221, -5.104], [-5.77, -1.11, -4.318], [-1.923, 5.552, -4.318], [-3.846, 2.221, -4.318], [-11.539, 2.221, -4.318], [0.0, 2.221, -4.318], [-7.693, 2.221, -4.318], [-9.616, -1.11, -4.318], [-5.77, -1.11, -1.963], [-1.923, 5.552, -1.963], [-3.846, 2.221, -1.963], [-11.539, 2.221, -1.963], [0.0, 2.221, -1.963], [-7.693, 2.221, -1.963], [-9.616, -1.11, -1.963], [-3.846, 0.0, -1.178], [0.0, 6.662, -1.178], [-1.923, 3.331, -1.178], [-9.616, 3.331, -1.178], [-11.539, 0.0, -1.178], [-5.77, 3.331, -1.178], [-7.693, 0.0, -1.178], [-3.846, 0.0, 1.178], [0.0, 6.662, 1.178], [-1.923, 3.331, 1.178], [-9.616, 3.331, 1.178], [-11.539, 0.0, 1.178], [-5.77, 3.331, 1.178], [-7.693, 0.0, 1.178], [-1.923, 1.11, 1.963], [-11.539, -2.221, 1.963], [0.0, 4.442, 1.963], [-7.693, 4.442, 1.963], [-9.616, 1.11, 1.963], [-3.846, 4.442, 1.963], [-5.77, 1.11, 1.963], [-1.923, 1.11, 4.318], [-11.539, -2.221, 4.318], [0.0, 4.442, 4.318], [-7.693, 4.442, 4.318], [-9.616, 1.11, 4.318], [-3.846, 4.442, 4.318], [-5.77, 1.11, 4.318], [0.0, 2.221, 5.104], [-9.616, -1.11, 5.104], [-11.539, 2.221, 5.104], [-5.77, -1.11, 5.104], [-7.693, 2.221, 5.104], [-1.923, 5.552, 5.104], [-3.846, 2.221, 5.104], [-5.777, -1.122, 7.445], [-9.615, -1.122, 7.446], [-1.934, 5.528, 7.456], [-13.458, -1.134, 7.456], [-7.696, 2.218, 7.477], [-3.828, 2.213, 7.481], [-11.565, 2.213, 7.48], [-7.696, -0.016, 8.214], [-3.86, -0.028, 8.212], [-11.533, -0.028, 8.214], [-5.761, 3.326, 8.256], [-9.632, 3.325, 8.254], [-1.887, 3.314, 8.273], [-0.043, 6.646, 8.274], [-7.697, -0.002, 10.55], [-3.906, 0.002, 10.558], [-11.491, 0.003, 10.561], [-5.757, 3.412, 10.622], [-9.641, 3.411, 10.619], [-1.851, 3.407, 10.647], [-0.085, 0.077, 10.649], [-5.804, 1.15, 11.323], [-9.59, 1.149, 11.323], [-2.112, 1.188, 11.505], [-13.287, 1.188, 11.509], [-3.752, 4.488, 11.549], [-11.644, -2.175, 11.549], [-7.702, 4.502, 11.574], [-5.565, 3.005, 13.491], [-9.84, 3.002, 13.488], [-5.368, -0.39, 13.601], [-10.046, -0.388, 13.601], [-1.022, 2.949, 13.59], [-0.93, 6.281, 13.592], [-3.211, 1.263, 13.837], [-12.202, 1.262, 13.836], [-3.209, 4.597, 13.894], [-12.206, -2.067, 13.892], [-7.705, 4.802, 13.934], [-7.704, 1.144, 13.942], [-5.522, 1.292, 15.944], [-9.89, 1.294, 15.943], [-0.983, 4.609, 16.023], [-0.968, 1.277, 16.024], [-12.156, 2.94, 15.972], [-3.256, 2.941, 15.974], [-3.206, -0.369, 16.009], [-12.209, -0.371, 16.006], [-5.462, 4.64, 16.05], [-9.95, -2.026, 16.05], [-7.704, 3.014, 16.031], [-7.708, -0.393, 16.16], [-5.448, -0.379, 18.361], [-9.977, -0.382, 18.361], [-0.988, 2.95, 18.312], [-5.459, 2.957, 18.336], [-9.947, 2.96, 18.33], [-0.961, 6.273, 18.312], [-3.217, 4.614, 18.349], [-7.701, 4.617, 18.393], [-12.197, -2.047, 18.351], [-3.232, 1.284, 18.336], [-7.712, 1.299, 18.376], [-12.183, 1.28, 18.334], [-7.723, -0.375, 20.694], [-12.195, -0.39, 20.669], [-3.222, 2.942, 20.66], [-7.699, 2.951, 20.686], [-12.168, 2.953, 20.642], [-3.234, -0.384, 20.647], [-5.45, 4.617, 20.667], [-9.949, -2.047, 20.649], [-0.98, 1.283, 20.61], [-5.466, 1.286, 20.654], [-9.96, 1.288, 20.672], [-0.969, 4.606, 20.628]]}}, {"contact_face": "(100)", "contact_strains_percent": [3.3, 2.2], "area_angstrom2": 89.7, "formula": "Ru40Si112Zr34", "electron_barrier_eV": 0.46, "hole_barrier_eV": 0.66, "interface_energy_J_per_m2": 0.4, "rough_electron_barriers_at_the_semiconductors_upper_and_lower_faces_from_the_field_in_its_middle_eV": [0.55, 0.36], "depth_of_the_deepest_atom_whose_bonding_differs_from_the_bulks_angstrom": 4.0, "k_mesh": [4, 2, 1], "largest_force_eV_per_angstrom": 0.067, "relaxation_settled": true, "thickest_mixed_layer_angstrom": 4.0, "contact_atoms": 74, "contact_atoms_over_3.6_angstrom_from_the_semiconductors": 34, "structure_from_the_learned_potential": {"lattice_angstrom": [[0.0, 6.662, 0.0], [-13.463, -3.331, 0.0], [-0.752, 2.102, 38.541]], "species": ["Ru", "Ru", "Ru", "Ru", "Ru", "Ru", "Ru", "Ru", "Zr", "Zr", "Zr", "Zr", "Zr", "Zr", "Zr", "Zr", "Si", "Si", "Ru", "Si", "Ru", "Si", "Ru", "Ru", "Si", "Si", "Ru", "Si", "Ru", "Zr", "Si", "Si", "Si", "Si", "Si", "Si", "Ru", "Si", "Si", "Si", "Si", "Si", "Si", "Si", "Si", "Si", "Si", "Si", "Si", "Si", "Si", "Si", "Si", "Si", "Si", "Si", "Si", "Si", "Si", "Si", "Si", "Si", "Si", "Si", "Si", "Si", "Si", "Si", "Si", "Si", "Si", "Si", "Si", "Si", "Si", "Si", "Si", "Si", "Si", "Si", "Si", "Si", "Si", "Si", "Si", "Si", "Si", "Si", "Si", "Si", "Si", "Si", "Si", "Si", "Si", "Si", "Si", "Si", "Si", "Si", "Si", "Si", "Si", "Si", "Si", "Si", "Si", "Si", "Si", "Si", "Si", "Si", "Si", "Si", "Si", "Si", "Si", "Si", "Si", "Si", "Si", "Si", "Ru", "Si", "Ru", "Si", "Zr", "Si", "Si", "Si", "Si", "Si", "Ru", "Si", "Ru", "Ru", "Ru", "Ru", "Si", "Ru", "Si", "Si", "Ru", "Si", "Si", "Si", "Zr", "Zr", "Zr", "Zr", "Zr", "Zr", "Zr", "Zr", "Ru", "Ru", "Ru", "Ru", "Ru", "Ru", "Ru", "Ru", "Zr", "Zr", "Zr", "Zr", "Zr", "Zr", "Zr", "Zr", "Ru", "Ru", "Ru", "Ru", "Ru", "Ru", "Ru", "Ru", "Zr", "Zr", "Zr", "Zr", "Zr", "Zr", "Zr", "Zr"], "cartesian_positions_angstrom": [[-6.394, 4.698, -16.023], [-3.046, 4.82, -15.951], [-6.322, 1.335, -15.992], [-2.982, 1.486, -16.019], [-13.152, -2.012, -15.974], [-9.734, 1.196, -15.872], [-9.733, -2.101, -15.808], [-13.241, 1.301, -15.82], [-1.37, -0.068, -14.398], [-7.819, 2.748, -14.34], [-11.592, 2.824, -14.336], [-11.818, -0.536, -14.192], [-4.865, 3.978, -14.06], [-7.603, -0.546, -14.071], [-1.757, 3.153, -14.098], [-4.504, 0.614, -14.009], [-9.793, 1.049, -13.437], [-9.682, 4.424, -13.316], [-0.32, 5.031, -12.372], [-2.803, 5.392, -12.317], [-7.478, 4.101, -11.894], [-3.756, 2.618, -11.928], [-11.703, -2.602, -11.875], [-1.882, 1.076, -11.884], [-5.528, -1.06, -11.881], [-13.314, -0.734, -11.87], [-5.94, 1.401, -11.767], [-8.366, 1.718, -11.719], [-9.588, -0.617, -11.656], [-11.341, 1.537, -11.131], [-1.721, 3.507, -10.79], [-3.902, 0.414, -10.688], [-9.571, 3.744, -10.631], [-7.488, -0.282, -10.634], [-0.181, 6.662, -10.608], [-5.784, 3.337, -10.455], [-3.817, 4.612, -10.268], [-11.461, -0.947, -10.242], [-1.921, 3.356, -8.374], [-3.835, 0.012, -8.328], [-9.611, 3.346, -8.282], [-7.634, -0.052, -8.277], [-0.029, 0.003, -8.253], [-11.56, 0.013, -8.119], [-5.744, 3.324, -8.134], [-9.566, 1.102, -7.503], [-11.545, -2.254, -7.448], [-1.935, 1.133, -7.492], [-3.806, 4.464, -7.468], [-0.052, 4.459, -7.457], [-5.747, 1.073, -7.455], [-7.694, 4.428, -7.436], [-7.693, 4.442, -5.104], [-3.846, 4.442, -5.104], [-5.77, 1.11, -5.104], [0.0, 4.442, -5.104], [-1.923, 1.11, -5.104], [-9.616, 1.11, -5.104], [-11.539, -2.221, -5.104], [-5.77, -1.11, -4.318], [-1.923, 5.552, -4.318], [-3.846, 2.221, -4.318], [-11.539, 2.221, -4.318], [0.0, 2.221, -4.318], [-7.693, 2.221, -4.318], [-9.616, -1.11, -4.318], [-5.77, -1.11, -1.963], [-1.923, 5.552, -1.963], [-3.846, 2.221, -1.963], [-11.539, 2.221, -1.963], [0.0, 2.221, -1.963], [-7.693, 2.221, -1.963], [-9.616, -1.11, -1.963], [-3.846, 0.0, -1.178], [0.0, 6.662, -1.178], [-1.923, 3.331, -1.178], [-9.616, 3.331, -1.178], [-11.539, 0.0, -1.178], [-5.77, 3.331, -1.178], [-7.693, 0.0, -1.178], [-3.846, 0.0, 1.178], [0.0, 6.662, 1.178], [-1.923, 3.331, 1.178], [-9.616, 3.331, 1.178], [-11.539, 0.0, 1.178], [-5.77, 3.331, 1.178], [-7.693, 0.0, 1.178], [-1.923, 1.11, 1.963], [-11.539, -2.221, 1.963], [0.0, 4.442, 1.963], [-7.693, 4.442, 1.963], [-9.616, 1.11, 1.963], [-3.846, 4.442, 1.963], [-5.77, 1.11, 1.963], [-1.923, 1.11, 4.318], [-11.539, -2.221, 4.318], [0.0, 4.442, 4.318], [-7.693, 4.442, 4.318], [-9.616, 1.11, 4.318], [-3.846, 4.442, 4.318], [-5.77, 1.11, 4.318], [0.0, 2.221, 5.104], [-9.616, -1.11, 5.104], [-11.539, 2.221, 5.104], [-5.77, -1.11, 5.104], [-7.693, 2.221, 5.104], [-1.923, 5.552, 5.104], [-3.846, 2.221, 5.104], [-7.682, 2.175, 7.374], [-1.773, 5.669, 7.422], [-3.788, 2.333, 7.466], [-5.767, -1.122, 7.402], [-11.56, 2.226, 7.486], [-9.664, -1.096, 7.501], [-0.013, 2.281, 7.601], [-3.823, 0.077, 8.118], [-5.793, 3.301, 8.144], [-9.578, 3.293, 8.132], [-7.695, -0.026, 8.191], [-11.547, 0.08, 8.45], [-13.335, -3.254, 8.543], [-1.953, 3.298, 8.649], [-2.168, 5.522, 9.691], [-4.526, 5.355, 9.93], [-6.395, 3.996, 10.275], [-8.779, 3.088, 10.309], [-4.734, 1.626, 10.519], [-7.539, -0.152, 10.524], [-1.87, 1.967, 10.693], [-11.705, 0.609, 10.884], [-12.693, 3.432, 11.041], [-0.813, 4.509, 11.432], [-8.492, -1.874, 11.926], [-3.221, 5.06, 11.925], [-5.647, -0.522, 11.966], [-7.464, 1.88, 11.959], [-10.541, 2.513, 11.93], [-13.338, -0.911, 11.987], [-5.362, 3.589, 12.266], [-1.396, 0.087, 12.178], [-10.966, -1.701, 12.189], [-9.468, 0.346, 12.24], [-3.116, 2.753, 12.63], [-3.612, 0.366, 13.253], [-7.37, -0.039, 13.561], [-7.333, 3.642, 13.672], [-12.272, 3.446, 14.087], [-12.071, 0.171, 14.082], [-5.482, 1.808, 14.408], [-1.749, 5.06, 14.427], [-5.153, 5.075, 14.583], [-1.563, 1.73, 14.56], [-9.166, 1.819, 14.553], [-9.429, -1.499, 14.614], [-3.645, 0.103, 16.018], [-3.625, 3.391, 16.053], [-7.184, 0.114, 16.062], [-7.198, 3.459, 16.107], [-0.346, 3.471, 16.212], [-0.4, 0.04, 16.252], [-10.546, 3.405, 16.291], [-10.502, 0.17, 16.326], [-12.188, -1.563, 17.67], [-2.08, 1.768, 17.747], [-5.446, 1.786, 17.699], [-8.811, 1.786, 17.824], [-12.184, 1.768, 17.735], [-2.063, 5.092, 17.762], [-5.44, 5.113, 17.744], [-8.809, -1.547, 17.798], [-10.509, 3.4, 19.457], [-0.393, 0.093, 19.435], [-3.773, 0.138, 19.334], [-7.11, 0.12, 19.332], [-10.51, 0.073, 19.473], [-0.393, 3.425, 19.388], [-3.777, 3.467, 19.321], [-7.112, 3.456, 19.344], [-12.167, -1.611, 20.987], [-2.086, 1.812, 20.938], [-5.453, 1.86, 21.036], [-8.831, 1.723, 21.088], [-12.178, 1.72, 21.072], [-2.084, 5.144, 21.044], [-5.444, 5.182, 21.05], [-8.82, -1.606, 21.0]]}, "structure_relaxed_in_r2scan": {"lattice_angstrom": [[0.0, 6.662, 0.0], [-13.463, -3.331, 0.0], [-0.747, 2.096, 38.357]], "species": ["Ru", "Ru", "Ru", "Ru", "Ru", "Ru", "Ru", "Ru", "Zr", "Zr", "Zr", "Zr", "Zr", "Zr", "Zr", "Zr", "Si", "Si", "Ru", "Si", "Ru", "Si", "Ru", "Ru", "Si", "Si", "Ru", "Si", "Ru", "Zr", "Si", "Si", "Si", "Si", "Si", "Si", "Ru", "Si", "Si", "Si", "Si", "Si", "Si", "Si", "Si", "Si", "Si", "Si", "Si", "Si", "Si", "Si", "Si", "Si", "Si", "Si", "Si", "Si", "Si", "Si", "Si", "Si", "Si", "Si", "Si", "Si", "Si", "Si", "Si", "Si", "Si", "Si", "Si", "Si", "Si", "Si", "Si", "Si", "Si", "Si", "Si", "Si", "Si", "Si", "Si", "Si", "Si", "Si", "Si", "Si", "Si", "Si", "Si", "Si", "Si", "Si", "Si", "Si", "Si", "Si", "Si", "Si", "Si", "Si", "Si", "Si", "Si", "Si", "Si", "Si", "Si", "Si", "Si", "Si", "Si", "Si", "Si", "Si", "Si", "Si", "Si", "Si", "Ru", "Si", "Ru", "Si", "Zr", "Si", "Si", "Si", "Si", "Si", "Ru", "Si", "Ru", "Ru", "Ru", "Ru", "Si", "Ru", "Si", "Si", "Ru", "Si", "Si", "Si", "Zr", "Zr", "Zr", "Zr", "Zr", "Zr", "Zr", "Zr", "Ru", "Ru", "Ru", "Ru", "Ru", "Ru", "Ru", "Ru", "Zr", "Zr", "Zr", "Zr", "Zr", "Zr", "Zr", "Zr", "Ru", "Ru", "Ru", "Ru", "Ru", "Ru", "Ru", "Ru", "Zr", "Zr", "Zr", "Zr", "Zr", "Zr", "Zr", "Zr"], "cartesian_positions_angstrom": [[-6.339, 4.802, -15.985], [-3.037, 4.897, -15.886], [-6.268, 1.427, -15.921], [-2.99, 1.567, -15.955], [-13.162, -1.937, -15.976], [-9.73, 1.239, -15.908], [-9.717, -2.018, -15.847], [-13.194, 1.359, -15.916], [-1.265, -0.028, -14.311], [-7.873, 2.794, -14.33], [-11.573, 2.862, -14.378], [-11.786, -0.49, -14.22], [-4.889, 3.745, -14.152], [-7.606, -0.482, -14.014], [-1.723, 3.212, -14.133], [-4.427, 0.348, -14.105], [-9.818, 1.107, -13.43], [-9.702, 4.43, -13.3], [-0.399, 5.011, -12.235], [-2.854, 5.258, -12.314], [-7.492, 4.082, -11.865], [-3.719, 2.579, -11.964], [-11.713, -2.526, -11.863], [-1.879, 1.079, -11.851], [-5.497, -1.148, -11.922], [-13.36, -0.743, -11.971], [-5.873, 1.354, -11.868], [-8.294, 1.695, -11.779], [-9.562, -0.61, -11.649], [-11.386, 1.615, -11.211], [-1.751, 3.468, -10.77], [-3.901, 0.346, -10.71], [-9.591, 3.796, -10.606], [-7.443, -0.29, -10.652], [-0.186, 6.677, -10.545], [-5.77, 3.272, -10.505], [-3.846, 4.573, -10.155], [-11.441, -0.872, -10.286], [-1.916, 3.344, -8.364], [-3.852, 0.009, -8.326], [-9.61, 3.359, -8.275], [-7.642, -0.036, -8.307], [-0.029, 0.011, -8.22], [-11.576, 0.022, -8.149], [-5.746, 3.324, -8.181], [-9.574, 1.104, -7.51], [-11.545, -2.245, -7.436], [-1.955, 1.129, -7.486], [-3.805, 4.459, -7.469], [-0.059, 4.458, -7.449], [-5.753, 1.078, -7.458], [-7.682, 4.444, -7.443], [-7.693, 4.442, -5.104], [-3.846, 4.442, -5.104], [-5.77, 1.11, -5.104], [0.0, 4.442, -5.104], [-1.923, 1.11, -5.104], [-9.616, 1.11, -5.104], [-11.539, -2.221, -5.104], [-5.77, -1.11, -4.318], [-1.923, 5.552, -4.318], [-3.846, 2.221, -4.318], [-11.539, 2.221, -4.318], [0.0, 2.221, -4.318], [-7.693, 2.221, -4.318], [-9.616, -1.11, -4.318], [-5.77, -1.11, -1.963], [-1.923, 5.552, -1.963], [-3.846, 2.221, -1.963], [-11.539, 2.221, -1.963], [0.0, 2.221, -1.963], [-7.693, 2.221, -1.963], [-9.616, -1.11, -1.963], [-3.846, 0.0, -1.178], [0.0, 6.662, -1.178], [-1.923, 3.331, -1.178], [-9.616, 3.331, -1.178], [-11.539, 0.0, -1.178], [-5.77, 3.331, -1.178], [-7.693, 0.0, -1.178], [-3.846, 0.0, 1.178], [0.0, 6.662, 1.178], [-1.923, 3.331, 1.178], [-9.616, 3.331, 1.178], [-11.539, 0.0, 1.178], [-5.77, 3.331, 1.178], [-7.693, 0.0, 1.178], [-1.923, 1.11, 1.963], [-11.539, -2.221, 1.963], [0.0, 4.442, 1.963], [-7.693, 4.442, 1.963], [-9.616, 1.11, 1.963], [-3.846, 4.442, 1.963], [-5.77, 1.11, 1.963], [-1.923, 1.11, 4.318], [-11.539, -2.221, 4.318], [0.0, 4.442, 4.318], [-7.693, 4.442, 4.318], [-9.616, 1.11, 4.318], [-3.846, 4.442, 4.318], [-5.77, 1.11, 4.318], [0.0, 2.221, 5.104], [-9.616, -1.11, 5.104], [-11.539, 2.221, 5.104], [-5.77, -1.11, 5.104], [-7.693, 2.221, 5.104], [-1.923, 5.552, 5.104], [-3.846, 2.221, 5.104], [-7.679, 2.167, 7.364], [-1.803, 5.634, 7.425], [-3.772, 2.345, 7.497], [-5.742, -1.13, 7.412], [-11.566, 2.205, 7.476], [-9.647, -1.096, 7.483], [-0.054, 2.24, 7.662], [-3.786, 0.08, 8.095], [-5.803, 3.296, 8.12], [-9.582, 3.295, 8.1], [-7.684, -0.031, 8.183], [-11.539, 0.05, 8.416], [-13.337, -3.299, 8.566], [-1.968, 3.221, 8.816], [-2.102, 5.428, 9.682], [-4.476, 5.491, 9.966], [-6.422, 4.224, 10.177], [-8.808, 3.204, 10.272], [-4.597, 1.858, 10.464], [-7.516, -0.02, 10.519], [-1.968, 2.118, 11.315], [-11.636, 0.713, 10.769], [-12.599, 3.213, 10.968], [-0.566, 4.465, 11.311], [-8.382, -1.815, 11.918], [-3.141, 5.14, 11.914], [-5.583, -0.311, 11.915], [-7.447, 2.011, 11.888], [-10.464, 2.536, 11.929], [-13.106, -1.008, 11.799], [-5.569, 3.734, 12.19], [-1.23, -0.067, 12.18], [-10.808, -1.691, 12.102], [-9.467, 0.377, 12.252], [-3.444, 3.108, 13.016], [-3.541, 0.572, 13.081], [-7.39, 0.064, 13.489], [-7.387, 3.69, 13.716], [-12.248, 3.516, 13.946], [-12.093, 0.194, 13.872], [-5.502, 1.88, 14.34], [-1.758, 5.155, 14.384], [-5.137, 5.188, 14.468], [-1.549, 1.858, 14.396], [-9.219, 1.881, 14.524], [-9.464, -1.384, 14.579], [-3.652, 0.207, 15.975], [-3.644, 3.47, 16.051], [-7.162, 0.177, 16.023], [-7.208, 3.546, 16.113], [-0.355, 3.561, 16.095], [-0.408, 0.184, 16.161], [-10.529, 3.497, 16.231], [-10.521, 0.262, 16.27], [-12.184, -1.464, 17.536], [-2.071, 1.869, 17.614], [-5.413, 1.881, 17.6], [-8.782, 1.867, 17.734], [-12.195, 1.866, 17.607], [-2.084, 5.187, 17.634], [-5.418, 5.204, 17.612], [-8.796, -1.463, 17.707], [-10.489, 3.497, 19.319], [-0.386, 0.184, 19.281], [-3.746, 0.225, 19.233], [-7.088, 0.21, 19.234], [-10.493, 0.168, 19.337], [-0.387, 3.522, 19.257], [-3.752, 3.553, 19.234], [-7.079, 3.532, 19.264], [-12.154, -1.528, 20.803], [-2.051, 1.869, 20.82], [-5.415, 1.935, 20.878], [-8.813, 1.81, 20.965], [-12.16, 1.807, 20.893], [-2.069, 5.214, 20.878], [-5.433, 5.261, 20.858], [-8.82, -1.523, 20.877]]}}], "notes_on_the_results": {"notes": ["at electron barriers under 0.11 eV the Fermi level is inside r²SCAN's own conduction band, whose electrons may hold the barrier up", "in 3 of its 4 cells the two crystals have mixed, so the interface isn't abrupt: the barrier there is that of the mixed layer found, and not of the contact's own crystal and face, and the interface energy includes the heat of that reaction, as far as this thin cell and short search let it go", "the search could add or remove atoms at the chemical potentials given, as if from a reservoir, and the interface energy includes what that gained; had the two crystals been their only source, with pure elements left over, the same cells would give 0.58 J/m², or less if those elements reacted in turn"]}, "run_times": ["structure search with the learned potential PET-MAD, 7 runs (99 to 186 atoms): 469 to 1,210 s each on 16 vCPUs (AMD EPYC).", "r²SCAN relaxation in our DFT code, 4 runs (104 to 186 atoms): 91 to 577 s each on 16 vCPUs (AMD EPYC, Intel Xeon).", "r²SCAN single point in our DFT code (104 atoms): 193 s on 16 vCPUs (AMD EPYC).", "r²SCAN single point in our DFT code, 3 runs (131 to 186 atoms): 159 to 186 s each on 16 vCPUs (AMD EPYC)."]}